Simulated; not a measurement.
{"formula": "NaY(CN2)2", "space_group": "Pbcn", "property": "electric field gradients and quadrupole couplings", "method": {"name": "r²SCAN", "program": "dft", "known_error": "In our tests on 74 crystals, 83 quadrupole couplings of various elements lay typically 10% from the measured ones, and within 25% four times in five, though small ones can be far off."}, "notes": ["The gradients are for atoms at rest. Vzz is the tensor's principal value of largest size. A coupling is the size of eQVzz/h, for the isotope's tabulated quadrupole moment Q (Stone, IAEA, INDC(NDS)-0833, 2021). A site's number counts its element's sites in the structure's order.", "The remaining notes are on the crystal's structure and ground state.", "The gap in r²SCAN is typically 20 to 30% too narrow, by our tests."], "values": {"sites": {"Na": {"Vzz_1e21_V_per_m2": 0.43, "asymmetry": 0.58, "Vzz_axis": "at 55° to its shortest bond (to N)", "isotope": "23Na", "quadrupole_coupling_size_MHz": 1.08, "highest_NQR_line_MHz": 0.568}, "Y": {"Vzz_1e21_V_per_m2": 3.94, "asymmetry": 0.35}, "C": {"Vzz_1e21_V_per_m2": -4.17, "asymmetry": 0.01}, "N1": {"Vzz_1e21_V_per_m2": 2.28, "asymmetry": 0.24, "isotope": "14N", "quadrupole_coupling_size_MHz": 1.13, "highest_NQR_line_MHz": 0.915}, "N2": {"Vzz_1e21_V_per_m2": 0.65, "asymmetry": 0.64, "isotope": "14N", "quadrupole_coupling_size_MHz": 0.321, "highest_NQR_line_MHz": 0.292}}}, "structure": {"cell": {"a": 9.917, "b": 7.335, "c": 6.29}, "sites": [["Na", "4c", 0, 0.1213, 0.25], ["Y", "4c", 0, 0.6307, 0.25], ["C", "8d", 0.2467, 0.3779, 0.0853], ["N", "8d", 0.1232, 0.3977, 0.0688], ["N", "8d", 0.1322, 0.1408, 0.6014]], "relaxed_in": "r²SCAN", "starting_structure": "a guess, made by putting other elements into another crystal's structure, and relaxing or resizing it with learned potentials"}, "ground_state": {"method": "r²SCAN", "program": "dft", "energy_above_hull_meV_per_atom": 0, "magnetic_order": "none"}, "run_times": {"this_property": ["r²SCAN single point with electric field gradients (32 atoms, 90 k-points): 8 s on 16 vCPUs (Intel Xeon)."]}}